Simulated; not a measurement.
{"formula": "AgHfO(AsO4)", "space_group": "C2/c", "property": "phonon spectrum", "method": {"name": "harmonic phonons by finite displacements in r²SCAN", "program": "Our DFT code for the forces and phonopy 4.13 for the dynamical matrices, with our own scripts for the force constants, their interpolation and the sums", "known_error": "In our tests of r²SCAN, 11 of 136 crystals with a measured structure had an imaginary mode, and in 7 crystals whose lowest mode was at 20i to 73i cm⁻¹, VASP's lay within 9 cm⁻¹ of it. Those tests had phonopy's usual interpolation, and not this one, which hasn't been tested against measurement. It's least sure for the softest sound waves, which it can make too stiff or too soft, above all in layers, chains or molecules."}, "notes": ["The force constants are from frozen waves at 6 distinct wavevectors, on a superlattice that is at least 11 Å across.", "The LO–TO splitting is from Born charges and ε∞ found by perturbation theory in our DFT code with r²SCAN.", "The zone's boundary is listed only where a wave doubles the cell.", "A negative frequency is an imaginary one.", "Wavevectors q are in the reciprocal axes of the conventional cell. After ≡ comes the shortest equivalent one.", "The values leave out spin–orbit coupling.", "The remaining notes are on the crystal's structure and ground state.", "r²SCAN puts Cu's and Ag's filled d levels too high, so such a compound's gap is typically 0.8 to 1.5 eV too narrow, and can close."], "caution": "Some of these results are doubtful; see the notes after them.", "structure": {"cell": {"a": 7.156, "b": 8.985, "c": 7.628, "beta": 115.67}, "sites": [["Ag", "4e", 0, 0.3226, 0.25], ["Hf", "4a", 0, 0, 0], ["As", "4e", 0, 0.6762, 0.25], ["O", "4e", 0, 0.0709, 0.25], ["O", "8f", 0.0878, 0.2169, 0.6196], ["O", "8f", 0.1858, 0.4387, 0.9025]], "relaxed_in": "r²SCAN", "starting_structure": "a calculated one from the Alexandria database"}, "values": {"has_imaginary_modes": true, "most_imaginary_frequency_cm-1": -17, "most_imaginary_at": "Γ", "highest_frequency_cm-1": 930, "optical_frequencies_at_gamma_cm-1": [-17, 43, 44, 63, 68, 85, 89, 108, 123, 128, 135, 158, 160, 182, 194, 194, 200, 220, 232, 236, 251, 262, 289, 309, 312, 359, 359, 361, 404, 407, 416, 429, 436, 453, 470, 499, 730, 785, 797, 808, 813, 819, 874, 897, 913], "frequencies_at_zone_boundary_cm-1": {"q = (1/2, 1/2, 0)": [24, 41, 43, 57, 63, 64, 73, 81, 86, 95, 117, 123, 135, 138, 158, 175, 182, 185, 187, 197, 211, 231, 250, 260, 267, 287, 301, 325, 360, 362, 390, 395, 413, 418, 428, 462, 467, 468, 497, 740, 790, 807, 812, 813, 860, 879, 898, 930], "q = (1, 0, 0) ≡ (0, 1, 0)": [28, 38, 41, 56, 65, 65, 73, 83, 100, 104, 118, 121, 148, 151, 154, 177, 187, 195, 197, 198, 199, 223, 236, 264, 273, 290, 299, 314, 370, 381, 382, 388, 401, 441, 443, 450, 451, 472, 497, 730, 795, 810, 818, 819, 870, 876, 902, 919], "q = (1/2, 1/2, 1/2)": [33, 40, 48, 50, 56, 62, 76, 85, 91, 98, 105, 137, 145, 158, 160, 175, 186, 190, 198, 198, 219, 219, 237, 257, 272, 273, 309, 320, 358, 359, 372, 396, 417, 427, 427, 432, 453, 479, 661, 682, 792, 804, 816, 821, 849, 874, 902, 930], "q = (0, 0, 1/2)": [40, 40, 48, 48, 59, 59, 75, 75, 87, 87, 123, 123, 136, 136, 168, 168, 188, 188, 196, 196, 230, 230, 246, 246, 278, 278, 323, 323, 342, 342, 390, 390, 411, 411, 436, 436, 461, 461, 687, 687, 790, 790, 814, 814, 878, 878, 910, 910], "q = (1, 0, 1/2) ≡ (0, 1, 1/2)": [41, 41, 50, 50, 65, 65, 92, 92, 114, 114, 124, 124, 151, 151, 163, 163, 187, 187, 195, 195, 221, 221, 242, 242, 275, 275, 314, 314, 377, 377, 382, 382, 411, 411, 436, 436, 464, 464, 662, 662, 808, 808, 815, 815, 869, 869, 912, 912]}, "dispersion_cm-1": {"(ζ, 0, 0)": {"ζ = 0": [-17, 0, 0, 0, 43, 44, 68, 69, 87, 89, 108, 123, 128, 140, 160, 160, 186, 194, 200, 220, 232, 236, 246, 251, 289, 309, 312, 315, 359, 361, 361, 404, 407, 416, 429, 453, 459, 470, 501, 730, 797, 800, 808, 819, 874, 896, 897, 913], "ζ = 1/2*": [28, 38, 42, 56, 59, 64, 78, 80, 91, 103, 116, 130, 137, 144, 148, 172, 178, 188, 203, 214, 216, 221, 229, 257, 276, 288, 301, 329, 365, 370, 371, 387, 407, 421, 429, 456, 467, 477, 498, 739, 800, 802, 809, 819, 857, 879, 910, 918], "ζ = 1": [28, 38, 41, 56, 65, 65, 73, 83, 100, 104, 118, 121, 148, 151, 154, 177, 187, 195, 197, 198, 199, 223, 236, 264, 273, 290, 299, 314, 370, 381, 382, 388, 401, 441, 443, 450, 451, 472, 497, 730, 795, 810, 818, 819, 870, 876, 902, 919]}, "(0, ζ, 0)": {"ζ = 0": [-17, 0, 0, 0, 43, 44, 63, 68, 85, 90, 108, 123, 129, 135, 158, 160, 182, 194, 200, 201, 225, 236, 245, 251, 262, 289, 309, 340, 359, 359, 396, 407, 416, 424, 436, 453, 456, 470, 499, 730, 785, 808, 813, 819, 869, 896, 897, 913], "ζ = 1/2*": [28, 33, 41, 42, 56, 64, 77, 87, 87, 92, 111, 117, 134, 142, 159, 166, 178, 185, 201, 202, 212, 235, 242, 256, 276, 291, 308, 316, 362, 364, 389, 400, 411, 435, 442, 451, 452, 472, 501, 729, 790, 810, 816, 816, 871, 882, 907, 913], "ζ = 1": [28, 38, 41, 56, 65, 65, 73, 83, 100, 104, 118, 121, 148, 151, 154, 177, 187, 195, 197, 198, 199, 223, 236, 264, 273, 290, 299, 314, 370, 381, 382, 388, 401, 441, 443, 450, 451, 472, 497, 730, 795, 810, 818, 819, 870, 876, 902, 919]}, "(0, 0, ζ)": {"ζ = 0": [-17, 0, 0, 0, 43, 47, 65, 68, 87, 89, 108, 123, 128, 136, 160, 172, 185, 194, 200, 220, 232, 235, 236, 251, 263, 289, 309, 312, 359, 361, 376, 404, 407, 416, 429, 442, 453, 470, 623, 730, 785, 797, 808, 819, 874, 891, 897, 913], "ζ = 1/4*": [21, 34, 39, 42, 47, 57, 67, 70, 85, 90, 117, 122, 131, 143, 148, 177, 185, 188, 201, 211, 230, 232, 244, 248, 267, 286, 314, 317, 352, 353, 381, 400, 408, 414, 431, 441, 456, 467, 644, 719, 786, 794, 810, 818, 875, 884, 904, 913], "ζ = 1/2": [40, 40, 48, 48, 59, 59, 75, 75, 87, 87, 123, 123, 136, 136, 168, 168, 188, 188, 196, 196, 230, 230, 246, 246, 278, 278, 323, 323, 342, 342, 390, 390, 411, 411, 436, 436, 461, 461, 687, 687, 790, 790, 814, 814, 878, 878, 910, 910]}}, "density_of_states": {"bin_width_cm-1": 50, "percent_of_modes": [7, 13, 9, 11, 9, 6, 4, 8, 8, 5, 1, 0, 1, 1, 2, 2, 6, 4, 4], "percent_imaginary": "<0.1"}, "mean_frequency_cm-1": null, "zero_point_energy_meV_per_atom": null, "vibrational_entropy_J_per_K_mol_atoms": null, "isochoric_heat_capacity_J_per_K_mol_atoms": null}, "ground_state": {"method": "r²SCAN", "program": "our DFT code", "energy_above_hull_meV_per_atom": 22, "magnetic_order": "none"}, "notes_on_the_results": {"notes": ["For the interpolation, each force constant, apart from the dipoles' part, which is summed by Ewald's method, is shared among its pair's periodic images, with weights that fall as the seventh power of their distance, and the shares are then adjusted to meet Born and Huang's conditions of rotational invariance and zero stress. That leaves the modes at the superlattice's own wavevectors as they were calculated.", "There are imaginary modes at 1 of the 6 wavevectors that were calculated. The lowest calculated mode is 17i cm⁻¹ at Γ. It has 67% of its kinetic energy on O, 19% on As and 14% on Ag. O moves furthest. So the crystal would probably distort at 0 K, unless zero-point motion prevents it. Heat can make such a structure stable, which harmonic phonons can't show.", "The optical frequencies at Γ are without the shift of the longitudinal modes, which takes none above the highest.", "The sums over the modes don't count as values, since they need every mode to be real. With every imaginary mode taken as a real one of the same size, the sums over the zone give a mean frequency of 346 cm⁻¹, a zero-point energy of 64.4 meV per atom, and at 298 K an entropy of 24.7 and a heat capacity of 19.2 J/(K·mol of atoms). The lowest gap in the spectrum runs from 481 to 497 cm⁻¹.", "The dispersion's lines are in the reciprocal axes of the conventional cell, and run from Γ up to the wave that doubles the primitive cell. A point with * is interpolated, which is least sure for the lowest branches, and can make a real mode imaginary, or an imaginary one real. At ζ = 0 the longitudinal modes have their shift for that direction."]}, "run_times": {"this_property": ["Our DFT code, r²SCAN single point (16 atoms, 128 k-points): 29 s on 4 vCPUs (AMD EPYC).", "Our DFT code, r²SCAN single point, 122 runs: from 12 s (16 atoms, 128 k-points) to 40 s (32 atoms, 64 k-points) on 16 vCPUs (AMD EPYC), summing to 59 min.", "Our DFT code, r²SCAN DFPT permittivity and Born charges with their ground state (16 atoms, 84 k-points, further k-points of its own for the field's response): 22 s on 16 vCPUs (AMD EPYC).", "phonopy, phonon spectrum and thermal properties from given force constants (16 atoms): 14 s on 4 vCPUs (Intel Xeon).", "phonopy, phonon spectrum and thermal properties from given force constants (16 atoms): 27 s on 1 vCPU (Intel Xeon).", "phonopy, phonon density of states from given force constants (16 atoms): 8 s on 1 vCPU (Intel Xeon).", "phonopy, phonon dispersion from given force constants (16 atoms): 1 s on 1 vCPU (Intel Xeon).", "Together these used 16 vCPU-hours."]}}